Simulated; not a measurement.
{"material": "amorphous Zr₇₆Al₂₄ oxide", "nominal_atomic_percent": {"Al": 8.33, "O": 65.28, "Zr": 26.39}, "how_its_cells_were_made": "The learned potential PET-MAD-S 1.6 cooled 6 melts of about 98 atoms (starting temperature 3400 to 4100 K) at 76 to 240 K/ps, with its pressure corrected to DFT's, to 45% of their starting temperature, and then to 300 K in a few ps. VASP, in r²SCAN+rVV10 without spin, then relaxed each glass's atoms and volume at 0 K. Springs kept the hot anions from pairing. So fast a quench leaves more disorder than a real glass has, and the composition may really crystallise or unmix.", "cell": "Number 6 of 6. One cell's values scatter about the glass's.", "atoms_in_the_cell": {"Al": 8, "O": 64, "Zr": 26}, "structure": {"method": "A learned potential's quench, last relaxed in r²SCAN+rVV10 by our DFT code.", "cubic_cell_side_angstrom": 10.617, "positions_angstrom": {"Al": [[7.07, 4.97, 1.5], [2.56, 9.43, 7.89], [8.58, 1.75, 1.78], [0.8, 6.91, 8.4], [10.54, 5.51, 5.85], [8.81, 9.98, 10.37], [7.48, 1.35, 9.27], [7.61, 3.2, 4.05]], "O": [[10.4, 3.03, 9.56], [9.87, 10.25, 5.48], [9.93, 7.77, 8.05], [9.52, 5.41, 9.92], [3.27, 4.92, 3.41], [7.62, 2.69, 8.15], [5.78, 1.19, 8.92], [2.75, 4.55, 6.21], [5.26, 7.83, 7.01], [2.11, 5.45, 1.16], [4.85, 5.79, 5.46], [7.88, 8.43, 10.22], [0.43, 5.0, 4.24], [7.88, 10.34, 8.69], [2.34, 10.12, 9.56], [0.18, 7.61, 3.68], [9.74, 1.19, 7.65], [4.89, 3.6, 7.95], [10.04, 4.17, 6.86], [5.4, 5.02, 2.08], [8.36, 8.46, 3.39], [1.41, 1.35, 4.55], [8.95, 6.26, 5.51], [2.87, 8.89, 6.09], [9.89, 2.96, 1.67], [3.79, 10.49, 1.35], [4.07, 10.54, 4.0], [6.51, 10.24, 1.5], [7.0, 4.28, 10.5], [1.14, 6.49, 6.65], [1.3, 10.52, 7.22], [2.43, 7.76, 8.43], [10.23, 5.94, 1.77], [8.34, 1.09, 0.16], [1.81, 3.07, 1.6], [6.26, 3.39, 5.21], [6.79, 6.69, 4.24], [7.12, 2.08, 2.72], [2.63, 8.04, 1.13], [5.04, 8.12, 2.43], [2.75, 2.1, 9.38], [7.68, 8.59, 6.82], [4.24, 2.59, 3.27], [5.21, 9.39, 9.74], [4.78, 2.11, 0.79], [10.32, 10.04, 9.41], [3.86, 5.84, 8.21], [1.49, 5.26, 9.14], [7.24, 5.49, 7.86], [4.04, 2.04, 6.02], [3.99, 10.5, 7.66], [3.03, 7.33, 3.96], [8.99, 2.58, 4.89], [6.34, 0.37, 6.33], [1.42, 2.49, 7.27], [7.95, 4.58, 2.99], [0.71, 7.45, 10.22], [9.59, 0.69, 2.73], [0.88, 0.85, 0.54], [5.09, 6.76, 10.37], [7.63, 6.66, 1.44], [9.79, 9.1, 1.11], [1.32, 9.96, 2.62], [3.86, 4.48, 10.24]], "Zr": [[4.95, 6.43, 3.47], [1.14, 9.39, 0.46], [4.12, 3.81, 4.96], [0.34, 4.28, 0.51], [8.82, 6.52, 3.47], [3.0, 6.51, 10.19], [3.28, 6.84, 6.5], [2.94, 0.38, 5.72], [1.48, 6.13, 3.06], [2.8, 3.84, 8.16], [9.46, 9.6, 7.4], [5.65, 5.07, 9.2], [0.85, 1.23, 8.94], [9.34, 7.16, 0.23], [5.27, 0.96, 2.43], [8.96, 4.14, 8.46], [5.97, 2.18, 6.89], [6.96, 6.81, 6.27], [9.95, 9.48, 3.61], [6.12, 8.45, 0.67], [10.48, 1.88, 5.95], [0.84, 1.51, 2.41], [3.23, 9.09, 2.83], [5.99, 9.61, 7.75], [3.72, 3.77, 1.58], [4.1, 0.65, 9.98]]}}, "density": {"method": "The volume that VASP's r²SCAN+rVV10 gave after the learned potential's quench.", "known_error": "It was 4% from the measured density (root mean square) in 45 oxide glasses and dense films.", "g_per_cm3": 5.01}, "thermal_conductivity": {"method": "Calculated by the harmonic theory of Allen and Feldman, in r²SCAN+rVV10 without spin, by our plane-wave PAW DFT code. That relaxed the cell's atoms again at its volume, to 0.003 eV/Å, and found its force constants by perturbation theory, at 500 eV and Γ. They were interpolated to 4×4×4 wavevectors, with the long-ranged forces of the Born charges. A mode's diffusivity sums its couplings to the others by the heat flux, and we gave that sum's delta function a Gaussian's standard deviation of 1.2 meV, which is four spacings of the lower half of the modes. The modes have Bose–Einstein statistics, and the structure is frozen at every temperature. Anharmonicity, the long free paths of sound waves, any electrons' heat and a film's interfaces are left out.", "known_error": "It usually reads low, and it failed its check on films. For about 55 bulk oxide glasses at room temperature, it gave a median 0.8 of the measured value, and 0.65 to 1.1 for eight in ten. About a quarter of those were measured as diffusivities, which we multiplied by our own heat capacities. For 19 oxide and nitride films the median was 0.8 too, but that range was 0.5 to 1.6, and it predicted the changes between one laboratory's films no better than assuming none. In–Zn and In–Ga–Zn oxides read 0.45 to 0.75, and no oxide of Hf or Zr could be checked. Other temperatures are nearly unchecked, and the cold values can be much lower still, as Si₃N₄'s was at 100 K.", "at_300_k_w_per_m_k": 1.06, "along_x_y_and_z_at_300_k_w_per_m_k": [1.02, 1.13, 1.04], "by_temperature_w_per_m_k": {"100 K": 0.484, "150 K": 0.706, "200 K": 0.867, "250 K": 0.981, "300 K": 1.06, "400 K": 1.16, "500 K": 1.22, "600 K": 1.25}}, "dielectric_response": {"method": "Perturbation theory in r²SCAN+rVV10 by our DFT code, on a shifted 2×2×2 mesh, with the ions' part from the harmonic modes at Γ. One soft mode can dominate that part in a cell.", "known_error": "These weren't themselves checked against measurements. In 356 oxide cells both constants were a median 2% above those of a method in VASP, whose static constant erred by about 25% against measured oxides. That one was 1.6 to 1.8 times too high for five of nine films with much La or Zr, and only 0.4 to 0.6 of the four highest measured constants, those of Nb₂O₅, SrTa₂O₆, LaLuO₃ and a bismuth borate.", "electronic_dielectric_constant": 4.3, "static_dielectric_constant": 20.3, "mean_born_charges_e": {"Al": 3.01, "O": -2.43, "Zr": 5.05}}, "notes_on_the_results": {"remarks": ["1 of the 6 melts showed Bragg peaks at first, and ended amorphous only when cooled again, faster."]}, "run_times": ["r²SCAN+rVV10 relaxation, perturbation theory with a field and Allen–Feldman sums in our DFT code (98 atoms): 512 s on 16 vCPUs (AMD EPYC)."]}